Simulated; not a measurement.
{"material": "amorphous SiO₂/largely crystalline HfO₂ with an oxide layer of 75% Na and 25% Mo", "family": "dipole layers between amorphous silica and largely crystalline hafnia", "design": {"dopant": "Na", "codopant": "Mo", "share": 25}, "added_cations_1e14_per_cm2": {"Mo": 1.81, "Na": 5.44}, "method": "Learned potentials made this structure. NEP89 quenched the two films, and PET-MAD relaxed them, and then, with every mass set to 25 u, melted the middle of the stack at 5000 K, held it at 3200 K for 4.5 ps, cooled it to 1400 K in 9 ps and then to 100 K, and relaxed it. r²SCAN at 500 eV (PAW, Γ point, dipole correction) then relaxed it for up to 12 steps, towards 0.12 eV/Å. Atoms tagged 0 stayed where the potentials put them, and those tagged 2 moved as one body. The undoped stacks' and crystalline oxides' values were calculated beforehand in the DFT code, with the same PAW files. A threshold shift is the vacuum step of a blank, which is the same stack with a layer of HfO₂, less this stack's.", "check_against_measurements": "This method missed its check: for six elements, differences between mean shifts were 0.32 V off, where 0.25 was allowed and predicting no change gives 0.44. That supports a large change's direction, and not its size. The other quantities are unchecked. No measured shift was compared for Mo. No measured shift was compared for Na.", "limits": "There is no silicon channel, gate metal or fixed charge, and the layer was put at the interface by hand. The potentials have no explicit long-range electrostatics. PET-MAD's energies favour large dipoles more than r²SCAN's do, so it probably exaggerates differences between layers. The slab's free faces can set its gap. The melt's height is fixed by an assumed volume for each oxide, which the added thickness mostly repeats.", "note": "This is one small glass. Its step scatters from glass to glass by 0.6 to 1.2 V, depending on the layer, so only the mean of many is a prediction. A state's shares are as the DFT code divides it among the atoms, and another division would give other shares.", "zero_of_the_shifts": "The blank only adds HfO₂ to HfO₂, which should shift nothing, yet its vacuum step lies 0.26 ± 0.05 V from that of the stack with no layer, for an unknown cause. So the zero of these shifts is unsure by about that much, and those from the blank were mostly more negative than the measured ones.", "threshold_shift_of_all_cells_V": {"mean": -1.388, "standard_error": 0.07, "cells": 127, "mean_from_the_stack_with_no_layer": -1.122}, "r2SCAN": {"vacuum_step_hafnia_less_silica_eV": -0.524, "slab_gap_eV": 2.103, "highest_filled_state_shares": {"Si": 0.0, "O": 0.91, "Hf": 0.05, "Na": 0.04, "Mo": 0.0}, "lowest_empty_state_shares": {"Si": 0.01, "O": 0.37, "Hf": 0.02, "Na": 0.0, "Mo": 0.6}, "threshold_shift_V": -1.26, "largest_force_left_eV_per_angstrom": 0.304, "dopants": {"Mo": {"effective_coordination_number": 4.17, "oxygen_bond_angstrom": 1.791, "share_of_its_oxygens_on_Si": 0.11, "share_of_its_oxygens_on_Hf": 0.56}, "Na": {"effective_coordination_number": 4.05, "oxygen_bond_angstrom": 2.359, "share_of_its_oxygens_on_Si": 0.43, "share_of_its_oxygens_on_Hf": 0.48}}, "Si_O_Si_bridges": 46, "oxygens_on_one_Si": 4, "O_O_bonds": 0}, "structure_from_the_learned_potentials": {"cell_angstrom": [10.5, 10.5, 29.0], "elements": "Si Si Si O O Si O Si O O O O O Si O Si O Si O O O Si O O Si O O O O O Si Si Si O Si Si O Si O O O O Si O Si O O O O O Si Si O O O Si Si O O O Si O O Si O O O O O O O O O O Hf O Hf Hf Hf O O Hf O O O O O O Hf Hf O Hf Hf O O Hf Hf O O Hf Hf Hf O O O Hf O Hf O Hf Hf O O O O O Hf O O Hf O O O O O O O O O O Hf O O O O O Hf O O Hf O O O Hf O O Na O Na O O O Mo Na Na Na Na O O O Mo", "tags": "01111111100001010101110111110010001100111110011111000000000100001001011121112222112112211221212212122121211122121112112211112121121122212122222111111111111111111", "positions_angstrom": [[6.223, 4.49, 6.609], [6.396, 4.231, 9.727], [8.674, 2.604, 10.502], [5.521, 3.288, 10.704], [8.679, 7.741, 13.017], [1.17, 5.817, 10.756], [0.899, 5.104, 9.338], [9.299, 7.395, 11.57], [10.275, 6.084, 11.57], [4.187, 0.811, 5.959], [7.568, 8.087, 6.06], [6.368, 3.982, 8.137], [7.666, 4.291, 5.861], [5.038, 7.927, 12.417], [9.73, 7.758, 7.542], [5.675, 3.317, 12.379], [4.166, 2.169, 8.153], [7.238, 0.798, 12.253], [9.373, 4.705, 7.796], [8.488, 1.834, 11.919], [6.7, 4.285, 13.043], [3.41, 0.076, 11.779], [4.89, 8.663, 6.414], [4.321, 5.259, 16.229], [7.624, 8.623, 13.927], [5.953, 5.751, 9.947], [8.14, 7.164, 10.465], [7.032, 10.464, 10.874], [3.679, 10.112, 8.252], [10.27, 10.38, 7.269], [7.494, 0.182, 9.328], [9.988, 9.17, 8.283], [6.169, 7.696, 6.869], [6.127, 0.39, 8.434], [6.609, 7.21, 9.946], [3.349, 5.168, 12.755], [9.416, 6.224, 5.512], [9.2, 7.764, 6.007], [10.179, 3.105, 10.223], [4.146, 3.774, 12.854], [4.181, 9.292, 12.551], [10.273, 8.639, 11.161], [1.247, 8.712, 10.451], [8.571, 9.499, 8.96], [10.389, 3.931, 8.808], [5.716, 8.049, 10.977], [8.286, 1.596, 9.29], [7.905, 4.0, 10.267], [1.924, 7.24, 10.562], [7.524, 10.198, 13.403], [9.216, 4.729, 6.166], [3.746, 9.859, 6.632], [6.428, 7.874, 8.493], [5.076, 3.48, 6.004], [2.205, 9.547, 6.092], [0.645, 10.102, 5.936], [0.906, 2.618, 6.266], [0.977, 9.071, 8.903], [0.717, 1.18, 5.464], [2.172, 4.908, 11.658], [3.995, 2.358, 6.533], [5.842, 6.102, 6.571], [2.51, 2.918, 6.14], [4.596, 0.791, 8.915], [4.278, 0.706, 10.512], [0.59, 2.769, 7.886], [10.373, 3.712, 5.59], [2.122, 9.853, 11.09], [10.183, 8.895, 5.241], [6.146, 7.901, 13.616], [2.919, 1.017, 12.938], [4.177, 6.545, 12.562], [9.767, 4.646, 21.937], [6.505, 0.869, 18.074], [7.853, 4.901, 18.347], [2.766, 6.192, 18.032], [1.018, 0.511, 22.23], [6.267, 8.419, 23.327], [2.763, 3.173, 23.329], [6.267, 9.893, 21.938], [4.517, 3.324, 19.838], [9.786, 2.107, 19.61], [6.267, 1.921, 21.744], [0.99, 0.77, 20.138], [4.512, 8.568, 19.852], [4.515, 1.876, 23.702], [1.017, 1.881, 23.702], [4.515, 0.828, 19.906], [6.271, 2.178, 19.552], [9.767, 3.175, 23.33], [2.768, 9.896, 21.944], [9.771, 7.395, 19.649], [6.264, 3.171, 23.329], [10.074, 3.341, 17.629], [1.017, 7.129, 23.703], [9.77, 8.424, 23.331], [4.545, 10.083, 18.149], [2.767, 1.923, 21.744], [7.971, 6.039, 20.08], [4.517, 0.509, 22.229], [4.515, 5.758, 22.223], [8.048, 9.987, 18.468], [6.27, 7.169, 21.74], [4.479, 6.034, 20.044], [8.013, 1.876, 23.7], [1.009, 10.007, 18.542], [6.201, 3.624, 18.013], [2.77, 2.205, 19.598], [8.018, 7.126, 23.696], [1.016, 5.762, 22.226], [6.234, 7.515, 19.631], [1.013, 4.323, 23.756], [8.128, 3.309, 19.606], [0.955, 3.306, 19.781], [2.793, 3.654, 18.01], [4.516, 4.317, 23.75], [1.062, 4.827, 18.4], [1.065, 6.031, 20.047], [9.773, 1.925, 21.746], [2.768, 8.422, 23.329], [8.057, 0.769, 20.104], [8.313, 1.948, 15.753], [8.052, 8.563, 19.9], [4.478, 0.133, 16.315], [8.015, 4.319, 23.752], [9.714, 5.918, 18.229], [9.769, 9.896, 21.942], [8.282, 4.807, 16.157], [9.78, 0.725, 18.146], [6.266, 4.643, 21.937], [2.806, 7.53, 19.634], [2.717, 8.934, 18.096], [4.518, 7.124, 23.696], [2.766, 7.173, 21.742], [9.778, 7.175, 21.743], [2.777, 7.687, 15.52], [8.016, 5.758, 22.225], [1.009, 8.558, 19.965], [2.764, 4.645, 21.941], [8.017, 0.507, 22.229], [4.519, 9.566, 23.754], [8.016, 9.568, 23.755], [1.019, 9.571, 23.759], [4.546, 4.801, 18.402], [6.3, 8.9, 18.086], [5.984, 1.707, 12.74], [6.562, 0.477, 15.573], [1.044, 5.467, 16.34], [9.524, 7.209, 16.22], [2.55, 5.288, 14.174], [6.257, 6.136, 18.126], [7.97, 8.614, 15.454], [2.709, 6.021, 15.877], [6.454, 5.597, 14.777], [3.338, 2.088, 16.226], [3.359, 9.828, 14.627], [1.438, 2.663, 12.694], [10.496, 3.294, 14.655], [2.49, 0.95, 18.077], [9.828, 8.734, 18.038], [9.324, 3.314, 15.92]]}, "structure_after_r2SCAN": {"cell_angstrom": [10.5, 10.5, 29.0], "elements": "Si Si Si O O Si O Si O O O O O Si O Si O Si O O O Si O O Si O O O O O Si Si Si O Si Si O Si O O O O Si O Si O O O O O Si Si O O O Si Si O O O Si O O Si O O O O O O O O O O Hf O Hf Hf Hf O O Hf O O O O O O Hf Hf O Hf Hf O O Hf Hf O O Hf Hf Hf O O O Hf O Hf O Hf Hf O O O O O Hf O O Hf O O O O O O O O O O Hf O O O O O Hf O O Hf O O O Hf O O Na O Na O O O Mo Na Na Na Na O O O Mo", "tags": "01111111100001010101110111110010001100111110011111000000000100001001011121112222112112211221212212122121211122121112112211112121121122212122222111111111111111111", "positions_angstrom": [[6.223, 4.49, 6.609], [6.498, 4.252, 9.707], [8.728, 2.609, 10.467], [5.685, 3.221, 10.641], [8.735, 7.781, 13.158], [1.183, 5.879, 10.702], [0.81, 5.185, 9.301], [9.318, 7.439, 11.664], [10.329, 6.139, 11.61], [4.187, 0.811, 5.959], [7.568, 8.087, 6.06], [6.368, 3.982, 8.137], [7.666, 4.291, 5.861], [5.02, 7.979, 12.415], [9.73, 7.758, 7.542], [5.78, 3.329, 12.307], [4.166, 2.169, 8.153], [7.272, 0.826, 12.218], [9.373, 4.705, 7.796], [8.512, 1.853, 11.877], [6.833, 4.28, 12.943], [3.395, 0.14, 11.765], [4.89, 8.663, 6.414], [4.158, 5.188, 15.708], [7.602, 8.722, 13.966], [6.029, 5.754, 9.983], [8.126, 7.247, 10.583], [7.037, 10.496, 10.848], [3.679, 10.112, 8.252], [10.27, 10.38, 7.269], [7.505, 0.201, 9.308], [9.988, 9.17, 8.283], [6.169, 7.696, 6.869], [6.127, 0.39, 8.434], [6.619, 7.244, 9.971], [3.379, 5.153, 12.565], [9.416, 6.224, 5.512], [9.2, 7.764, 6.007], [10.256, 3.067, 10.22], [4.262, 3.826, 12.702], [4.139, 9.332, 12.519], [10.272, 8.689, 11.214], [1.231, 8.772, 10.467], [8.571, 9.499, 8.96], [10.389, 3.931, 8.808], [5.666, 8.073, 10.954], [8.311, 1.61, 9.257], [8.032, 4.041, 10.19], [1.923, 7.313, 10.564], [7.583, 10.227, 13.34], [9.216, 4.729, 6.166], [3.746, 9.859, 6.632], [6.428, 7.874, 8.493], [5.076, 3.48, 6.004], [2.205, 9.547, 6.092], [0.645, 10.102, 5.936], [0.906, 2.618, 6.266], [0.977, 9.071, 8.903], [0.717, 1.18, 5.464], [2.327, 4.92, 11.34], [3.995, 2.358, 6.533], [5.842, 6.102, 6.571], [2.51, 2.918, 6.14], [4.596, 0.791, 8.915], [4.282, 0.736, 10.506], [0.59, 2.769, 7.886], [10.373, 3.712, 5.59], [2.09, 9.938, 11.08], [10.183, 8.895, 5.241], [6.162, 7.978, 13.595], [2.883, 1.116, 12.888], [4.194, 6.57, 12.58], [9.592, 4.488, 21.337], [6.389, 0.703, 17.417], [7.694, 4.743, 17.795], [2.578, 6.044, 17.49], [0.843, 0.352, 21.63], [6.092, 8.261, 22.727], [2.588, 3.014, 22.729], [6.092, 9.735, 21.337], [4.361, 3.141, 19.221], [9.571, 1.855, 19.006], [6.092, 1.762, 21.144], [0.797, 0.602, 19.544], [4.338, 8.419, 19.336], [4.34, 1.718, 23.102], [0.842, 1.723, 23.102], [4.348, 0.666, 19.283], [6.15, 1.967, 18.933], [9.592, 3.016, 22.729], [2.593, 9.738, 21.343], [9.626, 7.249, 19.056], [6.089, 3.013, 22.728], [9.91, 3.174, 16.975], [0.842, 6.971, 23.102], [9.595, 8.265, 22.731], [4.362, 9.941, 17.566], [2.592, 1.765, 21.144], [7.781, 5.888, 19.499], [4.342, 0.351, 21.628], [4.34, 5.599, 21.622], [7.87, 9.714, 17.564], [6.095, 7.011, 21.14], [4.317, 5.874, 19.446], [7.838, 1.718, 23.1], [0.841, 9.829, 17.957], [6.053, 3.447, 17.403], [2.581, 2.051, 18.988], [7.843, 6.968, 23.096], [0.841, 5.604, 21.626], [6.05, 7.362, 19.03], [0.838, 4.165, 23.155], [7.975, 3.137, 19.007], [0.747, 3.12, 19.18], [2.613, 3.519, 17.417], [4.34, 4.159, 23.15], [0.867, 4.646, 17.864], [0.909, 5.876, 19.475], [9.598, 1.767, 21.145], [2.593, 8.263, 22.729], [7.881, 0.581, 19.457], [8.188, 1.956, 15.06], [7.891, 8.393, 19.109], [4.254, 0.145, 15.8], [7.84, 4.16, 23.151], [9.553, 5.728, 17.703], [9.594, 9.737, 21.342], [8.151, 4.804, 15.631], [9.609, 0.514, 17.497], [6.091, 4.485, 21.337], [2.648, 7.394, 19.082], [2.573, 8.781, 17.512], [4.343, 6.966, 23.096], [2.591, 7.014, 21.142], [9.603, 7.017, 21.143], [2.536, 7.577, 14.987], [7.841, 5.6, 21.624], [0.861, 8.415, 19.418], [2.589, 4.487, 21.34], [7.842, 0.349, 21.629], [4.344, 9.408, 23.154], [7.84, 9.409, 23.154], [0.844, 9.413, 23.159], [4.398, 4.618, 17.826], [6.007, 8.707, 17.464], [6.017, 1.723, 12.738], [6.061, 1.196, 15.141], [0.828, 5.37, 15.827], [9.505, 6.983, 15.645], [2.345, 5.091, 13.799], [6.095, 5.971, 17.527], [7.931, 8.829, 15.513], [2.509, 5.937, 15.471], [6.214, 5.605, 14.617], [2.877, 1.952, 15.523], [2.92, 9.698, 14.427], [1.35, 2.736, 12.324], [10.356, 3.356, 14.012], [2.238, 0.824, 17.471], [9.807, 8.493, 17.407], [9.183, 3.326, 15.282]]}, "run_times": ["melt and quench of 2 cells with the learned potential PET-MAD, 64 runs (161 atoms): 1,928 to 7,036 s each on 4 vCPUs (AMD EPYC, Intel Xeon).", "r²SCAN relaxation, 127 runs (161 atoms): 103 to 718 s each on 16 vCPUs (AMD EPYC, Intel Xeon).", "HSE06 single point, 4 runs (161 atoms): 745 to 790 s each on 16 vCPUs (AMD EPYC, Intel Xeon)."]}